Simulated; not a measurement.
{"formula": "Li2PdRh2O6", "space_group": "C2/m", "property": "refractive index and optical absorption", "method": {"name": "r²SCAN by independent particles, moved to HSE06's gap, without excitons, local fields, phonons or spin–orbit coupling", "program": "dft"}, "notes": ["The onsets share the error of HSE06's gap. In our tests on 13 compounds of Ru, Rh or Os without moments, to which it gave under 2.3 eV, HSE06's gap was always wider than the measured one, by 0.35 eV on average.", "Coordinates of k are in the reciprocal axes of the conventional cell."], "caution": "Some of these results are doubtful; see the notes after them.", "structure": {"cell": {"a": 5.25, "b": 9.12, "c": 5.063, "beta": 110.06}, "sites": [["Li", "4g", 0, 0.1626, 0], ["Pd", "2c", 0, 0, 0.5], ["Rh", "4h", 0, 0.335, 0.5], ["O", "4i", 0.2497, 0, 0.2755], ["O", "8j", 0.2346, 0.1692, 0.7183]], "relaxed_in": "r²SCAN", "starting_structure": "a calculated one from the Alexandria database"}, "values": {"refractive_index_at_long_wavelengths": 2.67, "electronic_permittivity": 7.14, "refractive_index_at_589_nm": 3.16, "refractive_index_at_589_nm_by_polarisation": {"perpendicular to the ab plane": 2.48, "along a": 3.37, "along b": 3.52}, "birefringence_at_long_wavelengths": 0.567, "birefringence_at_589_nm": 1.042, "abbe_number": null, "onset_of_direct_absorption_at_1_per_μm_eV": 2.0, "onset_above_band_gap_eV": 0.05, "onset_of_direct_absorption_at_10_per_μm_eV": 2.37, "direct_absorption_at_589_nm_per_μm": 5.0, "efficiency_of_an_ideal_solar_cell_0.5_μm_thick_by_direct_absorption_percent": 22.1}, "ground_state": {"method": "r²SCAN", "program": "dft", "energy_above_hull_meV_per_atom": 69, "magnetic_order": "none"}, "notes_on_the_results": {"notes": ["The shift to HSE06's gap, of 1.23 eV, is probably set by d or f levels. It would then be false for the other transitions, and this spectrum far from the real one.", "Every transition is moved up by 1.23 eV, which makes the least direct gap 2.00 eV, as in HSE06. The band gap in HSE06 is 1.95 eV, and without phonons nothing is absorbed between the two.", "The transition across r²SCAN's least direct gap, at a point near k = (0.15, 1, 0.33), is weak: its Kane energy 2|p|²/m is 0.09 eV, as a mean over polarisations. The first transition at that point whose mean Kane energy is 1 eV or more lies 2.91 eV higher.", "Some polarisation reaches 1 per μm at 2.00 eV, and at 2.27 eV all of them do, a spread of 0.28 eV. The first polarisation lies at 43° from a and the last at 15° from c, 82° apart.", "Up to 9 eV, the mean ε₂, smoothed by 0.1 eV, has peaks of 7.3 at 2.7 eV, 2.9 at 3.7 eV, 7.0 at 4.9 eV and 9.8 at 6.4 eV.", "Light of 589 nm lies above the direct gap, so the index there is the real part of a complex one, which we haven't tested and which can change fast with the wavelength. The mean index rises by 0.2693 from 656 to 486 nm, for an Abbe number of 8.0, which doesn't count, since the crystal absorbs at or near those wavelengths.", "Sunlight (AM1.5G) offers 15.8 mA/cm² above the band gap of 1.95 eV, of which a film 500 nm thick on a mirror, with no reflection at its front, absorbs 14.6. With only the radiative loss of a perfect absorber with that gap, a film's efficiency would be 22.1%. That is as uncertain as the absorption near the edge.", "The shift exceeds the gap that it corrects, so the strength of the absorption near the edge is uncertain.", "The remaining notes are on the crystal's structure and ground state.", "In our tests on compounds of Rh, Ir, Pd, Pt or Au with oxygen or a halogen, so narrow a gap in r²SCAN was typically 45 to 65% narrower than HSE06's, which may itself be too wide."], "on_the_method": {"known_error": "In our test on pyrite, in which so large a shift was set by d levels, this method put the edge of absorption over 1 eV too high."}}, "run_times": {"this_property": ["HSE06 single point with band energies (11 atoms, 135 k-points, bands at 9 k-points): 23 s on 16 vCPUs (Intel Xeon).", "r²SCAN single point with independent-particle optics (11 atoms, 288 k-points, 90 bands, k·p interpolation between the k-points): 70 s on 4 vCPUs (Intel Xeon).", "r²SCAN single point with independent-particle optics (11 atoms, 288 k-points, 1 k-point for the optics, 30 empty bands): 41 s on 4 vCPUs (Intel Xeon).", "Together these used 14 vCPU-minutes."]}}